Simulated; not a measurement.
{"formula": "BaCa2Ga2Al3", "space_group": "P6_3/mmc", "property": "plasma frequency and Fermi velocity", "method": {"name": "r²SCAN", "program": "The DFT code and BoltzTraP2 26.3.1", "known_error": "In our tests on 28 metals, its plasma frequencies missed the measured ones by 13% in the median and were mostly too high, most of all in the magnets Fe and FeSn, at 1.7 and 2.6 times the measured."}, "notes": ["BoltzTraP2 interpolated the bands from 714 irreducible k-points. The sums over the Fermi surface are at 300 K, without spin–orbit coupling. The plasma frequency is Drude's, unscreened. All electrons are taken to have one mean free path λ, which isn't calculated. Correlations that make electrons heavier are left out."], "values": {"plasma_frequency_eV": 2.78, "rms_fermi_velocity_1e5_m_per_s": 4.78, "resistivity_times_mean_free_path_1e-16_ohm_m2": 32.3, "lowest_plasma_frequency_eV": 2.14, "highest_plasma_frequency_eV": 3.06, "resistivity_times_mean_free_path_along_best_axis_1e-16_ohm_m2": 29.1, "resistivity_times_mean_free_path_along_worst_axis_1e-16_ohm_m2": 41.4}, "structure": {"cell": {"a": 5.673, "c": 13.923}, "sites": [["Ba", "2a", 0, 0, 0], ["Ca", "4f", "1/3", "2/3", 0.1261], ["Ga", "4f", "1/3", "2/3", 0.6016], ["Al", "6h", 0.8377, 0.6754, 0.25]], "relaxed_in": "r²SCAN", "starting_structure": "a calculated one, made by putting other elements into a structure from the Materials Project or the Crystallography Open Database and relaxing it with the learned potential PET-OMat"}, "ground_state": {"method": "r²SCAN", "program": "dft", "energy_above_hull_meV_per_atom": 0, "magnetic_order": "none"}, "notes_on_the_results": {"notes": ["The plasma frequency is 3.06 eV in the ab plane and 2.14 along c, with a root mean square of 2.78. On their own k-mesh, these sums have 0.31 states per eV and atom at the Fermi level.", "The resistivity times λ is 29.1 × 10⁻¹⁶ Ω m² in the ab plane and 41.4 along c, with a harmonic mean of 32.3."]}, "run_times": {"this_property": ["r²SCAN single point with band energies, 9 runs (16 atoms, 147 k-points): from 8 s (bands at 30 k-points) to 32 s (bands at 714 k-points) on 16 vCPUs (AMD EPYC), summing to 3.1 min.", "BoltzTraP2, band interpolation and Boltzmann transport, 5 runs (16 atoms, 7 bands): from 3 s (57 irreducible k-points) to 11 s (714 irreducible k-points) on 4 vCPUs (AMD EPYC), summing to 26 s.", "Together these used 52 vCPU-minutes."]}}